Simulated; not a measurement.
{"molecule": "PtF", "what": "The cross section and rate for the ionisation of platinum monofluoride by electrons, with its polarisability, in the gas", "formula": "FPt", "about": "Each species is calculated as one molecule in vacuum, in its lowest form found. Molecules are chosen to fill series, and some have never been made.", "series": ["The ions of MF, in the gas", "The ions of PtX, in the gas", "The ions of PtFₙ, in the gas"], "method": {"structure": "The lowest form found of the neutral, a doublet, from starts that the learned potential OrbMol-v2 proposed. It was relaxed in ωB97X-D3(BJ), in PySCF.", "cross_section": "The binary-encounter-Bethe (BEB) model of Kim and Rudd (Phys. Rev. A 50, 3954), a formula with no fitted constant, on the binding and kinetic energies of Hartree–Fock orbitals from PySCF 2.15.1. Those are in def2-TZVP. The level with the largest share (100%) of the orbital that ωB97X-D3(BJ)'s ion lacks is moved to ωB97M-V's vertical ionisation energy, as is any that lies above that, and the others keep Hartree–Fock's energies, which are often too deep. The rates depend strongly on those levels, so they're rougher than the peak. It's the total over all the ions that a collision gives, but leaves out excitation followed by autoionisation. Orbitals of like energies are listed together. Atoms beyond Ne have that basis uncontracted, and SBKJC core potentials, after Huo and Kim (Chem. Phys. Lett. 319, 576). Ionisation from those cores is left out.", "on_G₀W₀'s_levels": "The same sum, on ωB97X-D3(BJ)'s orbitals in that basis, with their binding energies from PySCF's G₀W₀ (density-fitted, by analytic continuation), and with no level moved. Each estimates a band of the photoelectron spectrum, without spin–orbit coupling, though beyond about 20 eV a real band often breaks up into satellites. Levels that DFT puts deeper than 40 eV only keep DFT's energies, and are marked so. A level's make-up is Löwdin's, in the free atoms' orbitals. Each spin has levels of its own, which only roughly stand for the ion's multiplets.", "dipole_and_polarisability": "ωB97M-V without its VV10 term, in PySCF, with all electrons in x2c-TZVPPall and diffuse functions. The polarisability is the electronic part alone, from the dipole in small static fields."}, "checks_against_measurements": ["On 1 measured peak cross section of a transition metal's compound, BEB on Hartree–Fock's levels is off by 0.30 Å² (2.0%), but that is too few to judge. BEB on G₀W₀'s levels is off by 9.7%.", "The rates, and the cross sections away from the peak, aren't checked.", "On 23 measured first photoelectron bands of transition metals' compounds (mostly closed shells), G₀W₀ is off by a mean of 0.25 eV (2.6%) and at most 0.7 eV, which passes the limit of 5% that was set beforehand. Their deeper levels aren't checked.", "On 16 measured polarisabilities (of hydrides, halides, three metallocenes and OsO4), ωB97M-V is off by a mean of 0.31 Å³ (3.6%), which passes the limit of 6% that was set beforehand, as do its trends. It had no case like this one, so this counts as unchecked."], "vertical_ionisation_energy_eV": {"ωB97M-V": 9.96, "PBE0-D3(BJ)": 9.95, "r²SCAN-D4": 9.87, "B2GP-PLYP-D3(BJ)": 10.05, "CCSD(T)": 9.98}, "Hartree–Fock_orbitals_[binding_eV,kinetic_eV,electrons]": [[10.8, 56.0, 1], [10.9, 62.8, 2], [11.3, 72.2, 2, "moved to the ionisation energy"], [11.5, 73.2, 2], [12.0, 62.4, 2], [15.5, 75.3, 5], [16.2, 74.6, 1], [39.3, 105.5, 2], [69.8, 63.9, 3], [71.3, 63.5, 3], [120.3, 48.7, 2], [712.4, 1013.4, 2]], "BEB_cross_section_Å²": {"10 eV": 0.00315, "12 eV": 0.303, "15 eV": 1.2, "20 eV": 2.8, "30 eV": 4.99, "50 eV": 6.82, "70 eV": 7.36, "100 eV": 7.41, "200 eV": 6.3, "500 eV": 3.94, "1000 eV": 2.45}, "its_peak": {"eV": 86, "Å²": 7.45}, "BEB_rate_coefficient_for_Maxwellian_electrons_m³_per_s": {"kT = 2 eV": {"value": 1.8e-16, "with_the_methods'_highest_and_lowest_ionisation_energies": [1.8e-16, 1.9e-16]}, "kT = 3 eV": {"value": 1.5e-15, "with_the_methods'_highest_and_lowest_ionisation_energies": [1.5e-15, 1.6e-15]}, "kT = 5 eV": {"value": 1e-14, "with_the_methods'_highest_and_lowest_ionisation_energies": [1e-14, 1e-14]}, "kT = 10 eV": {"value": 5.1e-14, "with_the_methods'_highest_and_lowest_ionisation_energies": [5.1e-14, 5.1e-14]}}, "on_G₀W₀'s_levels": {"G₀W₀_levels_[binding_eV,kinetic_eV,electrons,make-up]": [[9.8, 61.7, 2, "100% Pt 5d"], [10.0, 73.3, 2, "75% Pt 5d, 24% F 2p"], [10.1, 50.8, 1, "53% Pt 5d, 32% Pt 6s"], [10.2, 74.0, 2, "73% Pt 5d, 26% F 2p"], [10.6, 61.6, 2, "100% Pt 5d"], [13.8, 74.0, 4, "74% F 2p, 26% Pt 5d"], [14.4, 77.8, 1, "79% F 2p"], [14.8, 77.3, 1, "71% F 2p, 25% Pt 5d"], [34.1, 106.8, 2, "94% F 2s"], [62.7, 64.3, 5, "100% Pt 5p", "DFT's"], [64.1, 64.4, 1, "99% Pt 5p", "DFT's"], [108.7, 50.1, 2, "100% Pt 5s", "DFT's"], [671.9, 1012.9, 2, "100% F 1s", "DFT's"]], "BEB_cross_section_Å²": {"10 eV": 0.0163, "12 eV": 0.677, "15 eV": 1.85, "20 eV": 3.76, "30 eV": 6.14, "50 eV": 8.07, "70 eV": 8.58, "100 eV": 8.55, "200 eV": 7.16, "500 eV": 4.43, "1000 eV": 2.75}, "its_peak": {"eV": 82, "Å²": 8.64}, "BEB_rate_coefficient_for_Maxwellian_electrons_m³_per_s": {"kT = 2 eV": 3.1e-16, "kT = 3 eV": 2.4e-15, "kT = 5 eV": 1.4e-14, "kT = 10 eV": 6.5e-14}, "agreement": "Its first level, at 9.83 eV, is 4% below ωB97M-V's vertical ionisation energy without its spin–orbit shift. Its peak is 16% above that on Hartree–Fock's levels, and its rate at kT = 3 eV is 53% above theirs."}, "in_ωB97M-V": {"dipole_moment_D": 4.03, "mean_polarisability_Å³": 4.78}, "atoms_in_ωB97X-D3(BJ)_Å": "Pt 0.000 0.000 0.000; F 0.008 0.688 1.776", "notes_on_the_results": {"doubts": ["The spin–orbit shift, which is only rough for a transition metal's ions, is 0.25 eV for the vertical ionisation energy."]}, "run_times": ["ωB97X-D3(BJ) relaxations of a neutral species, with its vibrations, and its single points in four functionals and with spin–orbit coupling, and its ions at that structure, its Hartree–Fock orbitals and its dipole in small fields, in PySCF (2 atoms): 342 s on 4 vCPUs (AMD EPYC).", "ωB97X-D3(BJ) single points of a neutral and its cation, with the neutral's Hartree–Fock orbitals and G0W0 levels, in PySCF (2 atoms): 12 s on 4 vCPUs (AMD EPYC)."]}